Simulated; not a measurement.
{"formula": "Ca2Rh5ZnP2", "space_group": "P4/mbm", "property": "orbital make-up of the electronic states", "method": {"name": "r²SCAN, with Löwdin's projections of the states", "program": "our DFT code", "known_error": "In our tests on 61 crystals, our DFT code and VASP agreed within 0.05 eV on a centre and 1 point on a share nine times in ten, but another choice of orbitals often changes a share by 10 to 60% of itself, and typically moves a centre by 0.1 eV, or by 0.3 for an early metal's d and 0.7 for a metal's p."}, "notes": ["Our DFT code projects the states on free atoms' orbitals, made orthogonal by Löwdin's method, and our own script averages over energy, so counts and shares are approximate.", "A shell's centre is the mean energy of the middle 80% of its filled states, over all its element's atoms, and its marks are the means around their 10% and 90% points. Its count includes its share of the bonds, so a formally empty shell has one too.", "In our tests against measurement (in arXiv:1505.05245 and arXiv:2007.11150), r²SCAN put the d states of Zn and Cd 1.6 to 3.2 eV too high.", "Energies are from the Fermi level, and states are counted down to −12 eV, or −17 for Zn 3d and P 3p. A shell may have gaps between its marks, so its centre is a mean and needn't be a level. Weight in a distant band can pull a mark far out, and the centre too.", "Densities of states are of both spins, and are converged to about 5%, except beside narrow peaks and in dips. Those at the Fermi level are averaged over about 0.1 eV, so beside a steep edge they take in its tail.", "The rest of the states lies in shells that aren't named, such as most elements' outer s, or in no orbital, as between the atoms. Most metals' empty p shells aren't projected on, so their neighbours' counts and shares take in part of that weight.", "The empty d shell of Ca is projected on for the shares, and not for the counts.", "The d shell of Ca is wide enough to take in part of the neighbours' states, so its weight at the Fermi level can be too high."], "structure": {"cell": {"a": 9.695, "c": 3.315}, "sites": [["Ca", "4g", 0.1728, 0.6728, 0], ["Rh", "2c", 0, 0.5, 0.5], ["Rh", "8j", 0.0699, 0.2143, 0.5], ["Zn", "2a", 0, 0, 0], ["P", "4g", 0.3727, 0.8727, 0]], "relaxed_in": "r²SCAN", "starting_structure": "a calculated one from the Alexandria database"}, "values": {"filled_shells": {"Rh 4d": {"electrons_per_atom": 8.5, "centre_eV": -2.86, "lower_mark_eV": -5.4, "upper_mark_eV": -1.3}, "Zn 3d": {"electrons_per_atom": 10.0, "centre_eV": -7.11, "lower_mark_eV": -7.3, "upper_mark_eV": -6.8}, "P 3p": {"electrons_per_atom": 3.6, "centre_eV": -5.59, "lower_mark_eV": -7.2, "upper_mark_eV": -1.9}}, "states_at_the_fermi_level_per_eV_per_atom": 0.26, "mean_states_per_eV_per_atom_in_ranges_from_the_fermi_level": {"−1.5 to 0 eV": 0.46, "−0.3 to 0 eV": 0.26, "0 to 0.3 eV": 0.29, "0 to 1.5 eV": 0.48}, "shares_at_the_fermi_level_percent": {"Rh 4d": 57, "P 3p": 11, "Ca 3d": 8, "the rest": 24}, "states_at_the_fermi_level_per_eV_per_atom_of_its_element": {"Ca 3d": 0.1, "Rh 4d": 0.29, "Zn 3d": 0.01, "P 3p": 0.14}}, "ground_state": {"method": "r²SCAN", "program": "our DFT code", "energy_above_hull_meV_per_atom": 3, "magnetic_order": "none"}, "notes_on_the_results": {"notes": ["Within 1.5 eV of the Fermi level the density of states, per eV and atom and averaged over about 0.1 eV, is highest (1.39) at the lower end of that range. Within 1.5 eV of the Fermi level it is lowest (0.22) at −0.35 eV."]}, "run_times": {"this_property": ["Our DFT code, r²SCAN single point with density of states, 2 runs (20 atoms, 176 k-points, 980-point k-mesh for the density of states): 42 to 50 s each on 16 vCPUs.", "Of these, the runs added for the analysis of the shells (methods run: r²SCAN) used 13 vCPU-minutes.", "Of these, the runs added for the analysis of the Fermi level (methods run: r²SCAN) used 11 vCPU-minutes.", "A calculation may also rest on runs that weren't added for it."]}}